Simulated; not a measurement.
{"series": "Capture at the levels of Au_Si–Bi_Si in silicon", "what_changes": "the charge", "about": "These values are gathered from the members' own records, and the series may have further members that aren't given here. A pair of members is compared in the methods that have both. The methods disagree on it if two put it in opposite orders, each by more than any stated margin, and it's otherwise too close to tell if one is within that margin. Signs are counted likewise. A percentage is null where the mean size is within the margin. Agreement between methods doesn't show that they're right.", "quantities": [{"quantity": "the level above the valence band, in eV", "methods_and_checks": ["DFT, in supercells of 120 to 224 sites, with the screened hybrid HSE06, r²SCAN with 1/ε∞ of exact exchange (DD-r²SCAN), the middle-range hybrid HISS and plain r²SCAN. Each has its own band edges and its own curves, along the line between the two charges' minima. A small v is a vacancy. HSE06's levels passed their lab check, missing 55 measured ones, mostly in Si, Ge and GaN, by 0.13 eV on average (10% of the gap), while HISS's and r²SCAN's failed it. HSE06's differences within a host missed by 0.14 eV, nearly their own mean size, its only three in oxides were about 0.4 eV too shallow, and no gate oxide or silicon nitride was checked."], "members": [{"member": "(+1/0)", "note": "Its own record has further notes.", "HSE06": 0.24, "DD-r²SCAN": 0.24, "HISS": 0.38, "r²SCAN": 0.07}, {"member": "(0/-1)", "note": "Its own record has further notes.", "HSE06": 0.72, "DD-r²SCAN": 0.69, "HISS": 0.87, "r²SCAN": 0.53}], "agreement": {"margin": 0.03, "all methods": {"on_each_member's_sign": {"agree": 2, "disagree": 0}, "on_each_pair's_order": {"disagree": 0}}, "DD-r²SCAN against HSE06": {"on_each_member's_sign": {"agree": 2, "disagree": 0}, "on_each_pair's_order": {"disagree": 0}, "mean_difference": -0.015, "mean_absolute_difference_as_percent_of_the_mean_size": 3.1, "mean_absolute_difference_in_changes_between_members_as_percent_of_their_mean_size": 6.3}, "HISS against HSE06": {"on_each_member's_sign": {"agree": 2, "disagree": 0}, "on_each_pair's_order": {"disagree": 0}, "mean_difference": 0.145, "mean_absolute_difference_as_percent_of_the_mean_size": 30.2, "mean_absolute_difference_in_changes_between_members_as_percent_of_their_mean_size": 2.1}, "r²SCAN against HSE06": {"on_each_member's_sign": {"agree": 2, "disagree": 0}, "on_each_pair's_order": {"disagree": 0}, "mean_difference": -0.18, "mean_absolute_difference_as_percent_of_the_mean_size": 37.5, "mean_absolute_difference_in_changes_between_members_as_percent_of_their_mean_size": 4.2}}}, {"quantity": "the mean of the two charges' relaxation energies, in eV", "methods_and_checks": ["DFT, in supercells of 120 to 224 sites, with the screened hybrid HSE06, r²SCAN with 1/ε∞ of exact exchange (DD-r²SCAN), the middle-range hybrid HISS and plain r²SCAN. Each has its own band edges and its own curves, along the line between the two charges' minima. A small v is a vacancy. These missed their lab check: 20 in HSE06, mostly in GaN, were too large by 0.17 eV on average (53% of their mean), as an offset and not a factor, though changes within a host were good to 28%."], "members": [{"member": "(+1/0)", "note": "Its own record has further notes.", "HSE06": 0.09, "DD-r²SCAN": 0.09, "HISS": 0.1, "r²SCAN": 0.08}, {"member": "(0/-1)", "note": "Its own record has further notes.", "HSE06": 0.11, "DD-r²SCAN": 0.1, "HISS": 0.13, "r²SCAN": 0.08}], "agreement": {"margin": 0.03, "all methods": {"on_each_member's_sign": {"agree": 2, "disagree": 0}, "on_each_pair's_order": {"agree": 0, "disagree": 0}}, "DD-r²SCAN against HSE06": {"on_each_member's_sign": {"agree": 2, "disagree": 0}, "on_each_pair's_order": {"agree": 0, "disagree": 0}, "mean_difference": -0.005, "mean_absolute_difference_as_percent_of_the_mean_size": 5.0, "mean_absolute_difference_in_changes_between_members_as_percent_of_their_mean_size": null}, "HISS against HSE06": {"on_each_member's_sign": {"agree": 2, "disagree": 0}, "on_each_pair's_order": {"agree": 0, "disagree": 0}, "mean_difference": 0.015, "mean_absolute_difference_as_percent_of_the_mean_size": 15.0, "mean_absolute_difference_in_changes_between_members_as_percent_of_their_mean_size": null}, "r²SCAN against HSE06": {"on_each_member's_sign": {"agree": 2, "disagree": 0}, "on_each_pair's_order": {"agree": 0, "disagree": 0}, "mean_difference": -0.02, "mean_absolute_difference_as_percent_of_the_mean_size": 20.0, "mean_absolute_difference_in_changes_between_members_as_percent_of_their_mean_size": null}}}, {"quantity": "the classical barrier to capturing an electron, in eV, where the level is in the gap and the curves give one under 2.5", "methods_and_checks": ["DFT, in supercells of 120 to 224 sites, with the screened hybrid HSE06, r²SCAN with 1/ε∞ of exact exchange (DD-r²SCAN), the middle-range hybrid HISS and plain r²SCAN. Each has its own band edges and its own curves, along the line between the two charges' minima. A small v is a vacancy. These missed their lab check: half of 16 in HSE06 were 0.12 to 2.3 eV where the measured activation energy is under 0.09, so a high one doesn't show that the real capture is slow."], "members": [{"member": "(+1/0)", "note": "Its own record has further notes. HSE06's, DD-r²SCAN's, HISS's and r²SCAN's rest on an extended curve."}, {"member": "(0/-1)", "note": "Its own record has further notes.", "r²SCAN": 0.08}]}, {"quantity": "the classical barrier to capturing a hole, in eV, where the level is in the gap and the curves give one under 2.5", "methods_and_checks": ["DFT, in supercells of 120 to 224 sites, with the screened hybrid HSE06, r²SCAN with 1/ε∞ of exact exchange (DD-r²SCAN), the middle-range hybrid HISS and plain r²SCAN. Each has its own band edges and its own curves, along the line between the two charges' minima. A small v is a vacancy. These missed their lab check: half of 16 in HSE06 were 0.12 to 2.3 eV where the measured activation energy is under 0.09, so a high one doesn't show that the real capture is slow."], "members": [{"member": "(+1/0)", "note": "Its own record has further notes. HISS's rests on an extended curve.", "HSE06": 0.06, "DD-r²SCAN": 0.07, "r²SCAN": 0.0}, {"member": "(0/-1)", "note": "Its own record has further notes. HSE06's is not found, as too few points count. r²SCAN's rests on an extended curve."}]}]}